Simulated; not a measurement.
{"formula": "AgAuCl4", "space_group": "C2/c", "property": "effective masses", "method": {"name": "r²SCAN+rVV10 without spin–orbit coupling or phonons, as the bare bands' conductivity masses, averaged over each edge's carriers at 300 K", "program": "The DFT code and BoltzTraP2 26.3.1", "known_error": "We have no test on the edges of a gap that may lie between d levels, whose masses depend strongly on the functional."}, "notes": ["The layers lie in the bc plane.", "A carrier's mass is the harmonic mean over directions.", "The distance to the next band is the least at one k-point, among the states within 0.1 eV of the edge.", "Spin–orbit coupling on its heavy atoms can change the masses markedly.", "Coordinates of k are in the reciprocal axes of the conventional cell.", "The remaining notes are on the crystal's structure and ground state.", "r²SCAN+rVV10 puts Cu's and Ag's filled d levels too high, so such a compound's gap is typically 1 to 2 eV too narrow, and can close."], "caution": "Some of these results are doubtful; see the notes after them.", "values": {"electron_mass_mₑ": 1.1, "electron_masses_by_direction_mₑ": {"at 18° from a": 0.67, "at 18° from the normal to the ab plane": 1.1, "along b": 4.1}, "electron_mass_within_layers_mₑ": 1.4, "electron_density_of_states_mass_mₑ": 1.4, "effective_density_of_conduction_states_at_300_K_per_cm3": 4.3e+19, "conduction_bottom_at": "zone-boundary point k = (1, 0, 0)", "distance_to_the_next_conduction_band_eV": 0.31, "hole_mass_mₑ": 1.8, "hole_masses_by_direction_mₑ": {"along b": 1.2, "at 10° from the normal to the ab plane": 1.6, "at 10° from a": 3.9}, "hole_mass_within_layers_mₑ": 1.4, "hole_density_of_states_mass_mₑ": 1.9, "effective_density_of_valence_states_at_300_K_per_cm3": 6.4e+19, "valence_top_at": "zone-boundary point k = (1, 0, 0)", "distance_to_the_next_valence_band_eV": 0.12}, "structure": {"cell": {"a": 12.405, "b": 4.024, "c": 13.041, "beta": 117.84}, "sites": [["Ag", "4e", 0, 0.4836, 0.25], ["Au", "4a", 0, 0, 0], ["Cl", "8f", 0.1206, 0.016, 0.4087], ["Cl", "8f", 0.1404, 0.3197, 0.6502]], "relaxed_in": "r²SCAN+rVV10", "starting_structure": "a measured one from the Crystallography Open Database"}, "ground_state": {"method": "r²SCAN+rVV10", "program": "dft", "energy_above_hull_meV_per_atom": 0, "magnetic_order": "none"}, "notes_on_the_results": {"notes": ["The gap of these bands, 0.71 eV, is well under HSE06's with spin–orbit coupling, 1.83, so their edges may be other states than the real ones, or have other shapes."]}, "run_times": {"this_property": ["r²SCAN+rVV10 single point with band energies, 5 runs (12 atoms, 108 k-points): from 11 s (bands at 58 k-points) to 21 s (bands at 288 k-points) on 16 vCPUs (AMD EPYC), summing to 81 s.", "BoltzTraP2, band interpolation and Boltzmann transport (12 atoms, 6 bands, 563 irreducible k-points): 6 s on 4 vCPUs (AMD EPYC).", "Together these used 22 vCPU-minutes."]}}